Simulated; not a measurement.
{"formula": "Tl2LaNpS4", "space_group": "P2/m", "property": "effective masses", "method": {"name": "r²SCAN+rVV10 without spin–orbit coupling or phonons, as the bare bands' conductivity masses, averaged over each edge's carriers at 300 K", "program": "The DFT code and BoltzTraP2 26.3.1", "known_error": "We have no test on magnets or on f bands, whose masses depend strongly on the functional."}, "notes": ["A carrier's mass is the harmonic mean over directions.", "The distance to the next band is the least at one k-point, among the states within 0.1 eV of the edge.", "The moments are held in their order, which a real crystal may have lost at 300 K. Another order, even of nearly the same energy, can halve or double a heavy mass.", "Values are capped at 50 mₑ. A heavier mass is only rough, and the interpolation's noise can make it far too light.", "In reality an actinide's 5f bands are much changed by spin–orbit coupling and by correlation, which are left out, so the figures for any edge that is made of them are only a rough guide.", "The remaining notes are on the crystal's structure and ground state.", "A partly filled 5f shell has several states in r²SCAN, and a calculation can end in one that is up to 0.1 eV per atom above the lowest, with another gap and another ranking of the magnetic orders.", "The ground state's moments on neptunium are the spins alone, without the orbital moments that spin–orbit coupling brings. The real moments on neptunium, and their order, may be quite different, or they may vanish.", "r²SCAN puts the filled 5f levels of neptunium too high and the empty ones too low, so the real gap may be much wider than r²SCAN's.", "With spin–orbit coupling a gap in r²SCAN+rVV10 is usually too narrow, so it needn't be nearer the real one than the gap without.", "r²SCAN+rVV10 can choose the wrong magnetic order, or give one to a crystal that really has none."], "caution": "Some of these results are doubtful; see the notes after them.", "values": {"electron_mass_mₑ": 2.7, "electron_masses_by_direction_mₑ": {"along [101]": 2.0, "along b": 2.3, "at 4° from [10−1]": 5.8}, "electron_density_of_states_mass_mₑ": 4.5, "effective_density_of_conduction_states_at_300_K_per_cm3": 2.4e+20, "distance_to_the_next_conduction_band_of_its_spin_eV": 0.01, "hole_mass_mₑ": 1.4, "hole_masses_by_direction_mₑ": {"along b": 0.71, "along [101]": 1.3, "at 4° from [10−1]": "over 50"}, "hole_density_of_states_mass_mₑ": 2.0, "effective_density_of_valence_states_at_300_K_per_cm3": 6.8e+19, "distance_to_the_next_valence_band_of_its_spin_eV": 0.36}, "structure": {"cell": {"a": 7.251, "b": 4.183, "c": 7.775, "beta": 108.03}, "sites": [["Tl", "1a", 0, 0, 0], ["Tl", "1e", 0.5, 0.5, 0], ["La", "1f", 0, 0.5, 0.5], ["Np", "1g", 0.5, 0, 0.5], ["S", "2m", 0.2426, 0, 0.7076], ["S", "2n", 0.2712, 0.5, 0.295]], "relaxed_in": "r²SCAN+rVV10", "starting_structure": "a calculated one from the Alexandria database"}, "ground_state": {"method": "r²SCAN+rVV10", "program": "dft", "energy_above_hull_meV_per_atom": 20, "magnetic_order": "antiferromagnetic"}, "notes_on_the_results": {"notes": ["Holes: 0.71 mₑ along b, 1.26 along [101] and 1400 at 4° from [10−1], with a harmonic mean of 1.36. Their density-of-states mass, with all bands and valleys, is 1.95 mₑ. At the edge's own wavevector, the next band of its spin lies 0.45 eV lower. Among the states within 0.1 eV of the edge, that vertical distance falls to about 0.36 eV.", "The gap of these bands, 1.06 eV, is well under HSE06's, 1.93, so their edges may be other states than the real ones, or have other shapes.", "The magnetic cell is twice as large as the crystal's primitive cell. That folds the bands, so the next band can be the same one, brought from another wavevector."]}, "run_times": {"this_property": ["r²SCAN+rVV10 single point with band energies, 6 runs (16 atoms, 84 k-points, spin-polarised): from 1.8 min (bands at 1 k-point) to 5.9 min (bands at 258 k-points) on 16 vCPUs (Intel Xeon), summing to 21 min.", "BoltzTraP2, band interpolation and Boltzmann transport (16 atoms, 20 bands, 531 irreducible k-points): 7 s on 4 vCPUs (Intel Xeon).", "Together these used 5.5 vCPU-hours."]}}